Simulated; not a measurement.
{"formula": "Ta4Nb2Zn3C3", "space_group": "C2/c", "property": "plasma frequency and Fermi velocity", "method": {"name": "r²SCAN", "program": "The DFT code and BoltzTraP2 26.3.1", "known_error": "In our tests on 28 metals, its plasma frequencies missed the measured ones by 13% in the median and were mostly too high, most of all in the magnets Fe and FeSn, at 1.7 and 2.6 times the measured."}, "notes": ["BoltzTraP2 interpolated the bands from 1214 irreducible k-points. The sums over the Fermi surface are at 300 K, without spin–orbit coupling. The plasma frequency is Drude's, unscreened. All electrons are taken to have one mean free path λ, which isn't calculated. Correlations that make electrons heavier are left out."], "values": {"plasma_frequency_eV": 2.41, "rms_fermi_velocity_1e5_m_per_s": 3.56, "resistivity_times_mean_free_path_1e-16_ohm_m2": 33.6, "lowest_plasma_frequency_eV": 2.35, "highest_plasma_frequency_eV": 2.54, "resistivity_times_mean_free_path_along_best_axis_1e-16_ohm_m2": 31.3, "resistivity_times_mean_free_path_along_worst_axis_1e-16_ohm_m2": 35.0}, "structure": {"cell": {"a": 9.342, "b": 5.392, "c": 14.005, "beta": 102.82}, "sites": [["Ta", "8f", 0.1121, 0.0859, 0.0873], ["Ta", "8f", 0.2222, 0.0823, 0.4127], ["Nb", "8f", 0.0514, 0.4175, 0.9072], ["Zn", "4e", 0, 0.9525, 0.25], ["Zn", "8f", 0.1849, 0.3987, 0.2506], ["C", "4c", 0.25, 0.25, 0], ["C", "8f", 0.0836, 0.2496, 0.5]], "relaxed_in": "r²SCAN", "starting_structure": "a calculated one from the Open Quantum Materials Database"}, "ground_state": {"method": "r²SCAN", "program": "dft", "energy_above_hull_meV_per_atom": 90, "magnetic_order": "none"}, "notes_on_the_results": {"notes": ["The plasma frequency is 2.54 eV at 4° from the normal to the ab plane and 2.35 across that direction, with a root mean square of 2.41. On their own k-mesh, these sums have 0.25 states per eV and atom at the Fermi level.", "The resistivity times λ is 31.3 × 10⁻¹⁶ Ω m² at 11° from the normal to the ab plane, 34.6 at 11° from a and 35.0 along b, with a harmonic mean of 33.6."]}, "run_times": {"this_property": ["r²SCAN single point with band energies, 8 runs (24 atoms, 144 k-points): from 35 s (bands at 320 k-points) to 3.6 min (bands at 607 k-points) on 16 vCPUs, summing to 12 min.", "BoltzTraP2, band interpolation and Boltzmann transport, 4 runs (24 atoms, 11 bands): from 3 s (64 irreducible k-points) to 7 s (1,214 irreducible k-points) on 4 vCPUs (AMD EPYC), summing to 18 s.", "Together these used 3.1 vCPU-hours."]}}